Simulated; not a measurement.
{"formula": "Sc2Sb", "space_group": "I4/mmm", "property": "orbital make-up of the electronic states", "method": {"name": "r²SCAN, with Löwdin's projections of the states", "program": "our DFT code", "known_error": "In our tests on 61 crystals, our DFT code and VASP agreed within 0.05 eV on a centre and 1 point on a share nine times in ten, but another choice of orbitals often changes a share by 10 to 60% of itself, and typically moves a centre by 0.1 eV, or by 0.3 for an early metal's d and 0.7 for a metal's p."}, "notes": ["Our DFT code projects the states on free atoms' orbitals, made orthogonal by Löwdin's method, and our own script averages over energy, so counts and shares are approximate.", "A shell's centre is the mean energy of the middle 80% of its filled states, over all its element's atoms, and its marks are the means around their 10% and 90% points. Its count includes its share of the bonds, so a formally empty shell has one too.", "Energies are from the Fermi level, and states are counted down to −17 eV. A shell may have gaps between its marks, so its centre is a mean and needn't be a level. Weight in a distant band can pull a mark far out, and the centre too.", "Densities of states are of both spins, and are converged to about 5%, except beside narrow peaks and in dips. Those at the Fermi level are averaged over about 0.1 eV, so beside a steep edge they take in its tail.", "The rest of the states lies in shells that aren't named, such as most elements' outer s, or in no orbital, as between the atoms. Most metals' empty p shells aren't projected on, so their neighbours' counts and shares take in part of that weight.", "The d shell of Sc is wide enough to take in part of the neighbours' states, so its weight in the filled states and at the Fermi level can be too high.", "These states are calculated without spin–orbit coupling, which would split Sb 5p.", "The remaining notes are on the crystal's structure and ground state.", "r²SCAN can give a metal moments that are too large, or that the real one lacks, and can choose the wrong order."], "caution": "The crystal's structure or ground state is in some doubt; see the notes after the results.", "structure": {"cell": {"a": 4.232, "c": 15.702}, "sites": [["Sc", "4c", 0, 0.5, 0], ["Sc", "4e", 0, 0, 0.1744], ["Sb", "4e", 0, 0, 0.3615]], "relaxed_in": "r²SCAN", "starting_structure": "a calculated one from the Alexandria database"}, "values": {"filled_shells": {"Sc 3d": {"electrons_per_atom": 1.9, "centre_eV": -1.57, "lower_mark_eV": -5.0, "upper_mark_eV": -0.2}, "Sb 5s": {"electrons_per_atom": 1.5, "centre_eV": -10.15, "lower_mark_eV": -10.7, "upper_mark_eV": -8.8}, "Sb 5p": {"electrons_per_atom": 4.0, "centre_eV": -3.4, "lower_mark_eV": -4.8, "upper_mark_eV": -2.2}}, "states_at_the_fermi_level_per_eV_per_atom": 0.87, "mean_states_per_eV_per_atom_in_ranges_from_the_fermi_level": {"−1.5 to 0 eV": 0.64, "−0.3 to 0 eV": 0.78, "0 to 0.3 eV": 0.95, "0 to 1.5 eV": 0.9}, "shares_at_the_fermi_level_percent": {"Sc 3d": 89, "Sb 5p": 2, "the rest": 8}, "states_at_the_fermi_level_per_eV_per_atom_of_its_element": {"Sc 3d": 1.17, "Sb 5s": 0.005, "Sb 5p": 0.057}}, "ground_state": {"method": "r²SCAN", "program": "our DFT code", "energy_above_hull_meV_per_atom": 33, "magnetic_order": "ferromagnetic"}, "notes_on_the_results": {"notes": ["Within 1.5 eV of the Fermi level the density of states, per eV and atom and averaged over about 0.1 eV, is highest (1.26) at the upper end of that range. Within 1.5 eV of the Fermi level it is lowest (0.36) at −0.95 eV.", "The remaining notes are on the crystal's structure and ground state.", "The crystal lies 33 meV per atom above another structure of this formula, a measured one (COD 8100587) in space group P4/nmm."]}, "run_times": {"this_property": ["Our DFT code, r²SCAN single point with density of states (6 atoms, 9×9×9 k-mesh, 16×16×16 k-mesh for the density of states, spin-polarised): 24 s on 16 vCPUs (AMD EPYC)."]}}